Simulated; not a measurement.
{"formula": "Hg2C2S3I4", "space_group": "P2_1/c", "property": "refractive index and optical absorption", "method": {"name": "r²SCAN+rVV10 by independent particles, moved to HSE06's gap, without excitons, local fields, phonons or spin–orbit coupling", "program": "dft", "known_error": "In our tests on 54 crystals with direct gaps over 1.2 eV, it missed the refractive index measured below the gap by 3% on average, while Abbe numbers were about a quarter too high, and absorption near the edge was often only half the measured."}, "notes": ["Local fields would lower the index and the absorption most for light polarised perpendicular to its chains. If p, d or f levels of Hg and I form a band edge, spin–orbit coupling mixes them, which can brighten a weak or forbidden transition, though not one that parity forbids, and can shrink the spread between polarisations.", "The onsets share the error of HSE06's gap. In our tests on 150 semiconductors to which it gave 1 to 4 eV, HSE06 missed the measured gap by 0.3 eV on average, and was up to about 1 eV too narrow in ionic ones.", "The remaining notes are on the crystal's structure and ground state.", "The gap in r²SCAN+rVV10 is typically 20 to 30% too narrow, by our tests.", "With spin–orbit coupling a gap in r²SCAN+rVV10 is usually too narrow, so it needn't be nearer the real one than the gap without."], "caution": "Some of these results are doubtful; see the notes after them.", "values": {"refractive_index_at_long_wavelengths": 2.38, "electronic_permittivity": 5.67, "refractive_index_at_589_nm": 2.64, "refractive_index_at_589_nm_by_polarisation": {"at 27° from c": 2.37, "along b": 2.47, "at 26° from a": 3.04}, "birefringence_at_long_wavelengths": 0.446, "birefringence_at_589_nm": 0.67, "abbe_number": null, "onset_of_direct_absorption_at_1_per_μm_eV": 2.58, "onset_above_band_gap_eV": 0.05, "onset_of_direct_absorption_at_10_per_μm_eV": 2.68, "direct_absorption_at_589_nm_per_μm": 0, "efficiency_of_an_ideal_solar_cell_0.5_μm_thick_by_direct_absorption_percent": 11.0}, "structure": {"cell": {"a": 8.593, "b": 11.234, "c": 13.418, "beta": 91.59}, "sites": [["Hg", "4e", 0.0124, 0.2268, 0.3354], ["Hg", "4e", 0.2687, 0.0308, 0.014], ["C", "4e", 0.2555, 0.5052, 0.0914], ["C", "4e", 0.4752, 0.5472, 0.9717], ["S", "4e", 0.0895, 0.5022, 0.1533], ["S", "4e", 0.2942, 0.6036, 0.9966], ["S", "4e", 0.4012, 0.0965, 0.6182], ["I", "4e", 0.0404, 0.1754, 0.0758], ["I", "4e", 0.2463, 0.6402, 0.701], ["I", "4e", 0.3242, 0.2247, 0.3419], ["I", "4e", 0.4202, 0.6037, 0.3798]], "relaxed_in": "r²SCAN+rVV10", "starting_structure": "a measured one from the Crystallography Open Database"}, "ground_state": {"method": "r²SCAN+rVV10", "program": "dft", "energy_above_hull_meV_per_atom": 137, "magnetic_order": "none"}, "notes_on_the_results": {"notes": ["Every transition is moved up by 0.59 eV, which makes the least direct gap 2.54 eV, as in HSE06. That is also its band gap.", "The transition across r²SCAN+rVV10's least direct gap, at Γ, is weak: its Kane energy 2|p|²/m is 0.32 eV, as a mean over polarisations. The first transition at that point whose mean Kane energy is 1 eV or more lies 0.18 eV higher.", "Some polarisation reaches 1 per μm at 2.54 eV, and at 2.72 eV all of them do, a spread of 0.18 eV. The first polarisation lies along b and the last at 34° from c, 90° apart.", "Up to 10 eV, the mean ε₂, smoothed by 0.1 eV, has 5 peaks, of which the lowest in energy and the most prominent are 4.9 at 3.5 eV, 5.5 at 4.6 eV, 5.1 at 6.4 eV and 5.2 at 9.0 eV.", "The mean index rises by 0.4587 from 656 to 486 nm, for an Abbe number of 3.6, which doesn't count, since the crystal absorbs at or near those wavelengths.", "Sunlight (AM1.5G) offers 5.7 mA/cm² above the band gap of 2.54 eV, of which a film 500 nm thick on a mirror, with no reflection at its front, absorbs 5.4. With only the radiative loss of a perfect absorber with that gap, a film's efficiency would be 11.0%.", "Spin–orbit coupling, which is left out, narrows the least direct gap by 0.18 eV, and may move the onsets by as much.", "The remaining notes are on the crystal's structure and ground state.", "The ground state's band edges weren't searched for again with spin–orbit coupling, so its gap with that may be too wide."]}, "run_times": {"this_property": ["HSE06 single point with band energies (44 atoms, 4 k-points, bands at 7 k-points): 1.8 min on 32 vCPUs (Intel Xeon).", "r²SCAN+rVV10 single point with independent-particle optics (44 atoms, 16 k-points, 8-point k-mesh for the optics, 494 bands, k·p interpolation between the k-points): 3.2 min on 16 vCPUs (Intel Xeon).", "r²SCAN+rVV10 single point with independent-particle optics (44 atoms, 16 k-points, 1 k-point for the optics, 81 empty bands): 2.1 min on 16 vCPUs (Intel Xeon).", "Together these used 2.4 vCPU-hours."]}}